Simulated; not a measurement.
{"material": "amorphous Hf₅₉Nb₂₃Al₁₈ oxide", "family": "amorphous high-κ oxides", "design": {"base": "Hf", "second": "Nb", "second_percent": 23, "third": "Al", "third_percent": 18, "fourth": null, "fourth_percent": 0, "nitrogen": 0}, "nominal_atomic_percent": {"Al": 5.95, "Hf": 19.5, "Nb": 7.6, "O": 66.94}, "method": "One cell of this glass, which learned potentials quenched from the melt and DFT then relaxed. One cell's values scatter about the glass's. Springs kept the hot anions from pairing. So fast a quench leaves more disorder than a real glass has, and the composition may really crystallise or unmix. VASP then calculated the cells in r²SCAN+rVV10 at one k-point, without spin. A cell counts as relaxed if no force is over 0.15 eV/Å. A learned potential proposes how the ions follow a strain or a field, and directions in which it slides are pinned. That can leave one cell's modulus a fifth too high. The moduli are Voigt's averages, an upper bound. Neighbours are counted within 1.32 times the cation's usual distance to its three nearest anions, and their means are over the cations. The mean bond length averages each kind of bond's median. The formation energy is from the elements' crystals and molecules, whose runs had their own cutoff and k-meshes, with no correction. The electrons' responses are plain r²SCAN's. The spectrum is of independent electrons on a finer mesh, with the empty bands raised by HSE06's shift. Tauc's line is fitted where α is 30,000 to 200,000 per cm, and no gap is given where it ends well below the cells' lowest transitions. The index is at 633 nm, from ε∞ in a finite field, with that spectrum's dispersion.", "check_against_measurements": {"summary": "Against measurements on dense films and bulk glasses of oxides and oxynitrides, this method's mean error, and its root-mean-square error in a change, were: density 1% low and 5% (45 cases); Young's modulus 18% low and 21% (29 cases); index 1% high and 3% (34 cases); dielectric constant κ 3% low and 37% (76 cases); Tauc gap 13% low and 23% (31 cases, and 1 with no value). Over amorphous materials of all sorts, they were 1% high and 2% for 50 bond lengths, and 1% high and 13% for 53 coordination numbers. No formation energy or thermal conductivity was compared.", "properties": {"density": {"bar": "met", "least_change_taken_as_resolved": "12%"}, "Young's modulus": {"bar": "missed, with an error in a change of 21% (23% among films), against a bar of 11% and 64% for predicting no change", "least_change_taken_as_resolved": "26%"}, "refractive index": {"bar": "missed, with an error in a change of 4.1% among films, against a bar of 3.5% and 19% for predicting no change", "least_change_taken_as_resolved": "7%"}, "dielectric constant κ": {"bar": "missed, with an error in a change of 37% (45% among films), against a bar of 15% and 90% for predicting no change", "least_change_taken_as_resolved": "57%"}, "Tauc gap": {"bar": "missed, with an error in a change of 23%, against a bar of 9% and 39% for predicting no change", "least_change_taken_as_resolved": "26%"}, "mean bond length": {"bar": "missed, with an error in a change of 2.7% among films, against a bar of 2% and 22% for predicting no change", "least_change_taken_as_resolved": "4%"}, "mean coordination number": {"bar": "missed, with an error in a change of 13% (15% among films), against a bar of 10% and 69% for predicting no change", "least_change_taken_as_resolved": "17%"}}}, "atoms_in_the_cell": {"Al": 6, "Hf": 20, "Nb": 8, "O": 69}, "density_g_per_cm3": 7.665, "youngs_modulus_gpa": 179.423, "mean_coordination": 6.265, "mean_bond_length_angstrom": 2.055, "formation_energy_ev_per_atom": -3.421, "static_dielectric_constant": 19.175, "refractive_index": 2.13, "tauc_gap_ev": 4.324, "bulk_modulus_gpa": 160.362, "shear_modulus_gpa": 68.298, "electronic_dielectric_constant": 4.373, "hse06_gap_between_levels_at_gamma_ev": 3.812, "failures": [], "structure_from_the_learned_potential": {"cubic_cell_side_angstrom": 10.67, "positions_angstrom": {"Al": [[9.446, 9.136, 10.636], [10.422, 5.476, 8.29], [8.152, 5.388, 10.326], [3.484, 7.934, 1.236], [10.621, 6.545, 5.917], [6.157, 0.429, 7.156]], "Hf": [[4.956, 5.636, 10.12], [9.822, 1.514, 1.2], [1.664, 10.224, 0.483], [5.432, 6.621, 3.045], [8.657, 8.664, 7.04], [1.831, 7.914, 3.954], [1.83, 3.01, 9.633], [1.07, 6.402, 0.003], [6.582, 3.561, 1.624], [7.592, 5.742, 4.96], [7.242, 3.72, 8.043], [7.218, 1.163, 9.902], [9.204, 6.45, 2.104], [2.141, 2.11, 6.445], [4.79, 7.804, 6.739], [1.105, 8.457, 7.986], [9.821, 1.101, 7.454], [4.444, 10.251, 4.571], [5.641, 3.092, 4.655], [1.135, 1.251, 3.788]], "Nb": [[6.181, 9.659, 2.042], [3.567, 10.396, 8.828], [3.784, 1.952, 1.37], [3.823, 4.669, 7.361], [6.498, 8.362, 9.475], [0.478, 4.454, 3.566], [9.657, 9.447, 3.196], [8.074, 1.052, 4.515]], "O": [[8.027, 2.249, 0.771], [3.507, 9.376, 0.042], [1.972, 8.609, 1.901], [9.371, 4.938, 3.884], [0.55, 5.551, 1.97], [3.007, 0.962, 4.783], [6.759, 7.998, 7.513], [5.34, 9.747, 6.269], [6.176, 1.958, 8.148], [4.865, 7.405, 8.944], [9.609, 6.422, 0.085], [7.32, 2.412, 3.408], [7.858, 10.637, 7.368], [6.893, 6.686, 10.276], [4.704, 2.821, 2.864], [5.324, 5.232, 1.394], [10.487, 10.256, 1.506], [3.404, 6.28, 6.666], [10.006, 7.263, 7.746], [7.528, 6.817, 3.186], [10.532, 4.965, 6.633], [8.872, 7.099, 5.621], [6.126, 1.144, 5.314], [5.598, 5.07, 7.98], [8.601, 2.263, 8.684], [6.671, 9.888, 0.161], [9.014, 0.203, 10.299], [3.529, 1.047, 7.511], [2.345, 0.814, 2.103], [8.379, 8.613, 9.252], [3.407, 8.66, 4.997], [10.253, 9.818, 7.592], [3.481, 6.977, 2.972], [6.249, 4.707, 3.61], [6.682, 4.154, 10.087], [1.656, 10.209, 9.068], [4.121, 3.388, 5.952], [8.823, 8.444, 1.533], [0.856, 1.904, 8.147], [1.374, 6.553, 8.711], [8.822, 1.988, 5.848], [2.752, 3.351, 0.919], [5.579, 1.988, 0.526], [5.551, 10.212, 8.752], [0.284, 2.812, 2.469], [9.718, 0.982, 3.392], [5.775, 6.661, 5.251], [0.542, 1.098, 5.794], [0.709, 1.607, 0.05], [0.46, 8.492, 10.312], [5.325, 7.946, 1.321], [7.752, 10.423, 2.723], [8.183, 4.819, 1.38], [3.101, 6.515, 0.25], [4.871, 0.191, 2.53], [2.156, 3.779, 7.595], [1.543, 3.18, 4.62], [5.727, 8.751, 3.646], [3.177, 8.86, 7.694], [8.723, 9.802, 4.949], [7.041, 4.024, 5.998], [0.788, 9.837, 3.882], [0.554, 4.539, 9.789], [1.201, 5.981, 4.513], [1.008, 7.987, 5.968], [10.32, 7.698, 3.425], [3.643, 4.297, 9.356], [8.699, 5.016, 8.679], [3.199, 1.211, 10.223]]}}, "structure_relaxed_by_dft": {"cubic_cell_side_angstrom": 10.652, "positions_angstrom": {"Al": [[9.387, 9.183, 10.59], [10.458, 5.503, 8.351], [8.159, 5.372, 10.321], [3.477, 7.898, 1.224], [10.609, 6.512, 5.943], [6.072, 0.475, 7.119]], "Hf": [[4.957, 5.637, 10.111], [9.782, 1.527, 1.229], [1.623, 10.235, 0.426], [5.427, 6.582, 3.037], [8.639, 8.655, 6.933], [1.792, 7.864, 3.945], [1.839, 3.044, 9.651], [1.091, 6.563, 0.1], [6.582, 3.536, 1.665], [7.583, 5.693, 4.94], [7.241, 3.743, 8.045], [7.136, 1.199, 9.922], [9.186, 6.428, 2.116], [2.176, 2.116, 6.434], [4.78, 7.764, 6.713], [1.072, 8.489, 7.967], [9.845, 1.157, 7.418], [4.409, 10.226, 4.583], [5.652, 3.057, 4.642], [1.123, 1.207, 3.792]], "Nb": [[6.162, 9.63, 2.075], [3.595, 10.355, 8.813], [3.771, 1.917, 1.391], [3.847, 4.647, 7.348], [6.507, 8.356, 9.461], [0.471, 4.426, 3.573], [9.645, 9.414, 3.133], [8.053, 0.937, 4.698]], "O": [[8.01, 2.283, 0.788], [3.486, 9.367, 0.077], [1.775, 8.325, 1.666], [9.337, 4.929, 3.885], [0.551, 5.531, 1.983], [3.001, 0.974, 4.773], [6.752, 8.012, 7.47], [5.249, 9.726, 6.312], [6.163, 1.993, 8.127], [4.87, 7.455, 8.933], [9.616, 6.435, 0.096], [7.298, 2.304, 3.492], [7.812, 0.061, 6.895], [6.919, 6.685, 10.251], [4.688, 2.822, 2.86], [5.327, 5.205, 1.396], [10.449, 10.248, 1.454], [3.372, 6.263, 6.691], [9.982, 7.275, 7.727], [7.502, 6.825, 3.18], [10.57, 4.955, 6.694], [8.853, 7.036, 5.625], [6.019, 1.125, 5.314], [5.611, 5.132, 7.969], [8.56, 2.22, 8.633], [6.637, 9.852, 0.198], [8.926, 0.248, 10.301], [3.591, 1.033, 7.492], [2.329, 0.754, 2.093], [8.348, 8.697, 9.166], [3.368, 8.632, 4.992], [10.177, 9.847, 7.585], [3.474, 7.037, 2.945], [6.285, 4.667, 3.581], [6.69, 4.139, 10.069], [1.682, 10.257, 9.002], [4.118, 3.376, 5.933], [8.812, 8.43, 1.505], [0.877, 1.932, 8.129], [1.363, 6.623, 8.774], [8.927, 2.09, 5.76], [2.744, 3.329, 0.952], [5.57, 1.976, 0.545], [5.649, 10.286, 8.757], [0.257, 2.78, 2.498], [9.703, 0.899, 3.432], [5.737, 6.607, 5.221], [0.598, 1.035, 5.798], [0.689, 1.609, 0.052], [0.388, 8.589, 10.175], [5.323, 7.917, 1.329], [7.741, 10.372, 2.765], [8.162, 4.82, 1.389], [3.161, 6.475, 0.214], [4.837, 0.182, 2.54], [2.187, 3.776, 7.621], [1.529, 3.16, 4.628], [5.705, 8.728, 3.679], [3.165, 8.829, 7.711], [8.787, 9.655, 4.905], [7.017, 4.006, 6.0], [0.858, 9.772, 3.782], [0.616, 4.582, 9.835], [1.193, 5.95, 4.529], [0.974, 7.987, 5.946], [10.275, 7.66, 3.449], [3.712, 4.242, 9.347], [8.73, 4.993, 8.69], [3.203, 1.187, 10.213]]}}, "run_times": ["melt and quench on the learned potential PET-MAD-S 1.6 (with VASP's single points, to correct its pressure), 6 runs (102 to 103 atoms): 7,420 to 8,593 s each on 4 vCPUs (AMD EPYC).", "r²SCAN+rVV10 relaxation in VASP, 6 runs (102 to 103 atoms): 278 to 763 s each on 16 vCPUs (AMD EPYC, Intel Xeon).", "r²SCAN response to a field in VASP, 4 runs (102 to 103 atoms): 1,855 to 2,307 s each on 16 vCPUs (AMD EPYC).", "r²SCAN+rVV10 force constants in VASP, 4 runs (102 to 103 atoms): 578 to 1,074 s each on 16 vCPUs (AMD EPYC, Intel Xeon).", "r²SCAN+rVV10 elastic constants in VASP, 6 runs (102 to 103 atoms): 913 to 1,462 s each on 16 vCPUs (AMD EPYC).", "HSE06 levels in VASP, 4 runs (102 to 103 atoms): 204 to 348 s each on 16 vCPUs (AMD EPYC).", "r²SCAN optical spectrum in VASP, 4 runs (102 to 103 atoms): 586 to 820 s each on 16 vCPUs (AMD EPYC)."]}